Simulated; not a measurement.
{"series": "CHCCHCO* → CHCCH* + CO*, on the clean faces of conductors", "what_changes": "the face", "about": "These values are gathered from the members' own records, and the series may have further members that aren't given here. A pair of members is compared in the methods that have both. The methods disagree on it if two put it in opposite orders, each by more than any stated margin, and it's otherwise too close to tell if one is within that margin. Signs are counted likewise. A percentage is null where the mean size is within the margin. Agreement between methods doesn't show that they're right.", "quantities": [{"quantity": "the reaction's energy, in eV", "methods_and_checks": ["Plane-wave PAW DFT. rev-vdW-DF2 made the structures and vibrations, from starts that learned potentials proposed, and r²SCAN+rVV10, optB88-vdW and RPBE are single points on those structures. optB88-vdW is close kin to rev-vdW-DF2, so their agreement shows little, and RPBE has no dispersion, so it binds large fragments too weakly. A star marks what is adsorbed. Each fragment is alone in its cell on a clean face, where a film that grows is crowded and rough. Energies are electronic, with no zero-point energy unless they say so. Against 9 binding energies of H, O and small molecules on Ru, Rh and Ir, derived from measurements, the mean absolute error was 0.33 eV (29% of the mean size) in rev-vdW-DF2, 0.49 (43%) in r²SCAN+rVV10, 0.33 (29%) in optB88-vdW and 0.29 (25%) in RPBE. In rev-vdW-DF2, all of them were too strong. RPBE's error is mostly that of NH₃ and two alkanes, which it binds too weakly or not at all. In rev-vdW-DF2, 7 differences between them of over 0.2 eV (0.61 on average) were 25% off, and 100% had the right sign. So rev-vdW-DF2 missed our pass mark (0.2 eV and 25%, with differences under 50% off and 85% right in sign). Trends between faces are barely tested. No measured case had a halogen, a precursor or a large ligand, or was on Mo or a compound."], "members": [{"member": "Rh(100)", "rev-vdW-DF2": -0.61, "r²SCAN+rVV10": -0.7, "optB88-vdW": -0.62, "RPBE": -0.71}, {"member": "Rh(111)", "rev-vdW-DF2": -0.75, "r²SCAN+rVV10": -0.78, "optB88-vdW": -0.73, "RPBE": -0.89}, {"member": "RuAl(110)", "rev-vdW-DF2": -0.19, "r²SCAN+rVV10": -0.2, "optB88-vdW": -0.2, "RPBE": -0.5}], "agreement": {"margin": 0.05, "all methods but RPBE": {"on_each_member's_sign": {"agree": 3, "disagree": 0}, "on_each_pair's_order": {"agree": 3, "disagree": 0}}, "all methods": {"on_each_member's_sign": {"agree": 3, "disagree": 0}, "on_each_pair's_order": {"agree": 3, "disagree": 0}}, "r²SCAN+rVV10 against rev-vdW-DF2": {"on_each_member's_sign": {"agree": 3, "disagree": 0}, "on_each_pair's_order": {"agree": 3, "disagree": 0}, "mean_difference": -0.0433, "mean_absolute_difference_as_percent_of_the_mean_size": 8.4, "mean_absolute_difference_in_changes_between_members_as_percent_of_their_mean_size": 14.3}, "optB88-vdW against rev-vdW-DF2": {"on_each_member's_sign": {"agree": 3, "disagree": 0}, "on_each_pair's_order": {"agree": 3, "disagree": 0}, "mean_difference": 0.0, "mean_absolute_difference_as_percent_of_the_mean_size": 2.6, "mean_absolute_difference_in_changes_between_members_as_percent_of_their_mean_size": 5.4}, "RPBE against rev-vdW-DF2": {"on_each_member's_sign": {"agree": 3, "disagree": 0}, "on_each_pair's_order": {"agree": 3, "disagree": 0}, "mean_difference": -0.183, "mean_absolute_difference_as_percent_of_the_mean_size": 35.5, "mean_absolute_difference_in_changes_between_members_as_percent_of_their_mean_size": 37.5}}}, {"quantity": "the barrier, as the rise from the reactants to the highest of them, the top and the products, in eV", "methods_and_checks": ["Plane-wave PAW DFT. rev-vdW-DF2 made the structures and vibrations, from starts that learned potentials proposed, and r²SCAN+rVV10, optB88-vdW and RPBE are single points on those structures. optB88-vdW is close kin to rev-vdW-DF2, so their agreement shows little, and RPBE has no dispersion, so it binds large fragments too weakly. A star marks what is adsorbed. Each fragment is alone in its cell on a clean face, where a film that grows is crowded and rough. Energies are electronic, with no zero-point energy unless they say so. Against 15 barriers of small molecules on Ru, Rh, Ir and NiAl, derived from measurements (three are those of functionals that match molecular beams, one of them RPBE), the mean absolute error was 0.41 eV (46% of the mean size) in rev-vdW-DF2, 0.50 (55%) in r²SCAN+rVV10, 0.35 (39%) in optB88-vdW and 0.16 (18%) in RPBE. On average rev-vdW-DF2 put the 7 from the gas 0.56 eV (77%) too low, the 5 splittings on the surface 0.29 eV (31%) too low and the 3 recombinations 0.28 eV (22%) too high. In rev-vdW-DF2, 29 differences between them of over 0.2 eV (0.87 on average) were 58% off, and 86% had the right sign. So rev-vdW-DF2 missed our pass mark (0.2 eV and 25%, with differences under 50% off and 85% right in sign). RPBE met it. Trends between faces are barely tested. No measured case had a halogen, a precursor or a large ligand, or was on Mo or a silicide."], "members": [{"member": "Rh(100)", "rev-vdW-DF2": 0.65, "r²SCAN+rVV10": 0.65, "optB88-vdW": 0.68, "RPBE": 0.65}, {"member": "Rh(111)", "rev-vdW-DF2": 0.69, "r²SCAN+rVV10": 0.73, "optB88-vdW": 0.7, "RPBE": 0.49}, {"member": "RuAl(110)", "rev-vdW-DF2": 0.71, "r²SCAN+rVV10": 0.75, "optB88-vdW": 0.71, "RPBE": 0.47}], "agreement": {"margin": 0.05, "all methods but RPBE": {"on_each_member's_sign": {"agree": 3, "disagree": 0}, "on_each_pair's_order": {"agree": 0, "disagree": 0, "too_close_to_tell": 3}}, "all methods": {"on_each_member's_sign": {"agree": 3, "disagree": 0}, "on_each_pair's_order": {"agree": 0, "disagree": 2, "too_close_to_tell": 1}}, "r²SCAN+rVV10 against rev-vdW-DF2": {"on_each_member's_sign": {"agree": 3, "disagree": 0}, "on_each_pair's_order": {"agree": 1, "disagree": 0, "too_close_to_tell": 2}, "mean_difference": 0.0267, "mean_absolute_difference_as_percent_of_the_mean_size": 3.9, "mean_absolute_difference_in_changes_between_members_as_percent_of_their_mean_size": null}, "optB88-vdW against rev-vdW-DF2": {"on_each_member's_sign": {"agree": 3, "disagree": 0}, "on_each_pair's_order": {"agree": 0, "disagree": 0, "too_close_to_tell": 3}, "mean_difference": 0.0133, "mean_absolute_difference_as_percent_of_the_mean_size": 2.0, "mean_absolute_difference_in_changes_between_members_as_percent_of_their_mean_size": null}, "RPBE against rev-vdW-DF2": {"on_each_member's_sign": {"agree": 3, "disagree": 0}, "on_each_pair's_order": {"agree": 0, "disagree": 1, "too_close_to_tell": 2}, "mean_difference": -0.147, "mean_absolute_difference_as_percent_of_the_mean_size": 21.5, "mean_absolute_difference_in_changes_between_members_as_percent_of_their_mean_size": null}}}]}